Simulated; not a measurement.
{"formula": "TcHICl6", "space_group": "P1", "property": "magnetic ordering temperature, exchange couplings and magnons", "method": {"name": "r²SCAN+rVV10 fit to collinear orders' energies, with a classical Monte Carlo", "program": "The DFT code and UppASD 6.0.2", "known_error": "On insulators in our tests, it came within a quarter of the measured ordering temperature for 8 of 17, and was mostly too high."}, "notes": ["The couplings are from the energies of collinear orders, with the relaxed crystal held. 16 runs were made, in cells of up to 36 atoms. The k-meshes have 12 to 24 points.", "The magnons are from linear spin-wave theory without anisotropy.", "The Curie–Weiss temperature is much rougher than an ordering temperature, and can have the wrong sign where couplings compete.", "A coupling's neighbours are the number of such pairs that an atom of its first site has, on average.", "With the same couplings, quantum spins S would have mean-field and Curie–Weiss temperatures (S + 1)/S times as large as these classical ones.", "The values leave out spin–orbit coupling.", "The remaining notes are on the crystal's structure and ground state.", "Without a U, the gap in r²SCAN+rVV10 of a compound with moments on an open d shell can be several times too narrow.", "r²SCAN+rVV10 can choose the wrong magnetic order, or give one to a crystal that really has none."], "caution": "Some of these results are doubtful; see the notes after them.", "structure": {"cell": {"a": 6.127, "b": 6.145, "c": 7.658, "alpha": 87.74, "beta": 84.48, "gamma": 59.97}, "sites": [["Tc", "1a", 0, 0, 0], ["H", "1a", 0.4982, 0.0185, 0.0273], ["I", "1a", 0.829, 0.3233, 0.5044], ["Cl", "1a", 0.0195, 0.7139, 0.8127], ["Cl", "1a", 0.2452, 0.7205, 0.1974], ["Cl", "1a", 0.336, 0.0162, 0.8433], ["Cl", "1a", 0.6249, 0.0199, 0.1694], ["Cl", "1a", 0.6918, 0.341, 0.8318], ["Cl", "1a", 0.9462, 0.3474, 0.1772]], "relaxed_in": "r²SCAN+rVV10", "starting_structure": "a calculated one from the Alexandria database"}, "values": {"neel_temperature_K": 28, "mean_field_temperature_K": 45, "curie_weiss_temperature_K": -56, "model_keeps_the_order": true, "magnon_bandwidth_meV": 8.7, "fastest_magnon_speed_km_per_s": 6.6, "slowest_magnon_speed_km_per_s": 1.2, "mean_spins_with_what_they_induce_μB": {"Tc": 3.0}, "chief_couplings": [{"pair": "Tc–Tc", "distance_Å": 6.14, "neighbours": 2, "spins": "opposed", "J_meV": -2.56}, {"pair": "Tc–Tc", "distance_Å": 6.14, "neighbours": 2, "spins": "opposed", "J_meV": -1.22}, {"pair": "Tc–Tc", "distance_Å": 6.14, "neighbours": 2, "spins": "parallel", "J_meV": -0.67}, {"pair": "Tc–Tc", "distance_Å": 7.66, "neighbours": 2, "spins": "opposed", "J_meV": -2.75}]}, "ground_state": {"method": "r²SCAN+rVV10", "program": "dft", "energy_above_hull_meV_per_atom": 35, "magnetic_order": "antiferromagnetic"}, "notes_on_the_results": {"notes": ["They are fitted to E = −Σ J e·e over pairs of unit vectors, so a positive J favours parallel spins. There are 5 couplings, out to 9.3 Å, which take in those of longer bonds. Of the couplings, 1 is too small to tell from none, and taken as none. The fit misses the energies by 0.18 meV per spin, where those energies span 13 meV per spin. So large a misfit could hide weak couplings that matter, so the results are rough.", "All of one atom's couplings add up to: Tc +11.7 meV. In such a sum each counts as positive where it favours this order. In the model, parallel spins lie 13 meV per spin above this order, with the structure held.", "In the model this order is stable against every small turn, so no spiral, canting or other order lies lower."]}, "run_times": {"this_property": ["r²SCAN+rVV10 single point, 16 runs (spin-polarised): from 6 s (18 atoms, 18 k-points) to 35 s (36 atoms, 12 k-points) on 16 vCPUs, summing to 3.7 min.", "UppASD, classical Heisenberg Monte Carlo temperature scan with the model's ground state and spin waves (2 spins and 8 couplings per cell, supercells of some thousands of spins): 15 s on 16 vCPUs (Intel Xeon).", "Together these used 63 vCPU-minutes."]}}